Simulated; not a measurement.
{"formula": "Ba2CuTeO6", "space_group": "P-1", "property": "the optical frequencies, with the atoms that move in each", "method": {"name": "lattice dynamics at Γ, starting from the crystal as relaxed in HSE06", "program": "our DFT code", "as_run": ["Our DFT code calculated the vibrations at Γ by perturbation theory in HSE06, for the relaxed crystal, in its magnetic order. The force constants come from a coarser k-mesh than usual, on which soft polar vibrations come out too soft."], "in_general": "The harmonic frequencies at the zone centre of the primitive cell are calculated in the ground state's own method and magnetic order, for a metal or an insulator. They leave out the longitudinal shift, anharmonicity and the rest of the zone, so they can't show that a crystal is stable. Against 15 or more crystals' measurements, r²SCAN's and HSE06's highest frequency was typically 2 or 3% off, more if soft. Our DFT code gives the force constants, or VASP the forces on displaced atoms, from which our own scripts take them. The scripts impose the crystal's symmetry and the acoustic sum rule, and find the modes."}, "notes": ["Our DFT code calculated the vibrations at Γ by perturbation theory in HSE06, for the relaxed crystal, in its magnetic order. The force constants come from a coarser k-mesh than usual, on which soft polar vibrations come out too soft."], "caution": "Some of these results are doubtful; see the notes after them.", "values": {"lowest_optical_vibration_at_Γ_in_cm⁻¹": null, "highest_vibration_at_Γ_without_the_longitudinal_shift_in_cm⁻¹": null}, "structure": {"cell": {"a": 5.712, "b": 5.901, "c": 10.119, "alpha": 73.96, "beta": 88.27, "gamma": 61.17}, "sites": [["Ba", "2i", 0.1291, 0.739, 0.3804], ["Ba", "2i", 0.2915, 0.4383, 0.85], ["Cu", "2i", 0.3971, 0.182, 0.2144], ["Te", "1a", 0, 0, 0], ["Te", "1f", 0.5, 0, 0.5], ["O", "2i", 0.1421, 0.6509, 0.1315], ["O", "2i", 0.1561, 0.1061, 0.1221], ["O", "2i", 0.17, 0.1933, 0.3769], ["O", "2i", 0.334, 0.8657, 0.9168], ["O", "2i", 0.3705, 0.2743, 0.5923], ["O", "2i", 0.3796, 0.7997, 0.6428]], "relaxed_in": "HSE06", "starting_structure": "a calculated one from the Open Quantum Materials Database"}, "notes_on_the_results": {"notes": ["This tool's values are printed only as calculated, and are too unsure to count as results. It has a soft vibration that may be polar, which may need a finer k-mesh than is used for a cell of this size.", "Optical vibrations at Γ in cm⁻¹, each with the element that has the largest share of its kinetic energy: 47 (47% O), 61 (57% Ba), 72 (68% Ba), 76 (61% Ba), 77 (59% Ba), 90 (78% Ba), 94 (81% Ba), 103 (69% Ba), 105 (57% Ba), 107 (43% Ba), 109 (77% Ba), 114 (93% Ba), 124 (68% Ba), 126 (54% Ba), 132 (34% Ba), 139 (39% Ba), 143 (49% Cu), 144 (48% Cu), 148 (56% O), 154 (66% O), 181 (83% O), 192 (59% Te), 199 (85% O), 213 (46% Cu), 232 (87% O), 247 (68% Cu), 247 (84% O), 265 (62% O), 267 (65% Cu), 280 (68% O), 289 (90% O), 322 (93% O), 350 (79% O), 358 (69% O), 364 (63% O), 373 (60% O), 375 (99% O), 388 (99% O), 396 (69% O), 400 (100% O), 405 (76% O), 407 (99% O), 415 (99% O), 470 (86% O), 498 (95% O), 567 (98% O), 582 (100% O), 589 (100% O), 599 (100% O), 607 (88% O), 625 (88% O), 632 (91% O), 650 (89% O), 668 (92% O), 700 (100% O), 731 (87% O), 744 (99% O). In a polar crystal these are the transverse frequencies.", "Each element's frequency in cm⁻¹, if one of its atoms moved in every primitive cell, all in step, with the other atoms held, as a root mean square over sites and directions: Ba 103, Cu 219, Te 316 and O 442. The root mean square of all the frequencies at Γ, with the three acoustic ones as zero, is 367 cm⁻¹."]}, "run_times": {"this_calculation": ["Our DFT code, HSE06 DFPT Γ-point phonons with their ground state (40 atoms, 8 k-points, spin-polarised): 7.0 h on 32 vCPUs (AMD EPYC)."]}}